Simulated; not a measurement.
{"formula": "BaPdF6", "space_group": "R-3", "property": "lattice thermal conductivity", "of": {"temperature_K": 300}, "method": {"name": "harmonic phonons by finite displacements in r²SCAN", "program": "Our DFT code for the forces and phonopy 4.13 for the interpolation, with our own scripts for the force constants and sums", "known_error": "In our tests of r²SCAN, 11 of 136 crystals with a measured structure had an imaginary mode, and in 7 crystals whose lowest mode was at 20i to 73i cm⁻¹, VASP's lay within 9 cm⁻¹ of it."}, "notes": ["Wavevectors q are in the reciprocal axes of the conventional cell.", "The remaining notes are on the crystal's structure and ground state.", "In our tests on compounds of Rh, Ir, Pd, Pt or Au with oxygen or a halogen, the gap in r²SCAN was typically 30 to 50% narrower than HSE06's, which may itself be too wide."], "caution": "Some of these results are doubtful; see the notes after them.", "values": {"conductivity_W_per_m_K": null}, "structure": {"cell": {"a": 5.366, "c": 15.119}, "sites": [["Ba", "3a", 0, 0, 0], ["Pd", "3b", 0, 0, 0.5], ["F", "18f", 0.0118, 0.4331, 0.0921]], "relaxed_in": "r²SCAN", "starting_structure": "a calculated one from the Alexandria database"}, "ground_state": {"method": "r²SCAN", "program": "our DFT code", "energy_above_hull_meV_per_atom": 55, "magnetic_order": "none"}, "notes_on_the_results": {"notes": ["No conductivity was calculated, since the Boltzmann equation needs every phonon to be real.", "There are imaginary modes at 3 of the 4 wavevectors that were calculated. The lowest calculated mode is 50i cm⁻¹ at q = (0, 0, 3/2). It has 72% of its kinetic energy on F and 28% on Ba. F moves furthest. So the crystal would distort at 0 K, unless zero-point motion prevents it. Heat can make such a structure stable, which harmonic phonons can't show.", "The remaining notes are on the crystal's structure and ground state.", "The crystal lies 55 meV per atom above another structure of this formula, one built by analogy with a form of BaNiF₆, in space group R-3m."]}, "run_times": {"this_property": ["Our DFT code, r²SCAN single point, 43 runs: from 7 s (8 atoms, 128 k-points) to 37 s (16 atoms, 64 k-points) on 4 vCPUs, summing to 19 min.", "Our DFT code, r²SCAN DFPT permittivity and Born charges with their ground state (8 atoms, 5×5×5 k-mesh, further k-points of its own for the field's response): 9 s on 16 vCPUs (AMD EPYC).", "phonopy, phonon spectrum and thermal properties from given force constants (8 atoms): 3 s on 4 vCPUs (AMD EPYC).", "phonopy, phonon density of states from given force constants (8 atoms): 2 s on 4 vCPUs (AMD EPYC).", "Together these used 78 vCPU-minutes."]}}